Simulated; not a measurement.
{"formula": "Mn2Fe3Al4", "space_group": "P-3m1", "property": "magnetic moments under pressure", "method": {"name": "r²SCAN, from cells of slightly less and more volume with the shape and atoms relaxed, at 0 K", "program": "dft", "known_error": "In our tests of r²SCAN on three strongly magnetic metals, the net moment's fall with pressure was within 12% of the measured one in two of them, but three times too small in YFe₂, and in 29 crystals whose d ln m/d ln V was 1 or more, another meta-GGA found no magnetic order in half, and typically differed by a factor of two in the rest."}, "notes": ["The remaining notes are on the crystal's structure and ground state.", "r²SCAN puts the magnetic metals Cr, Fe and Co too low in energy beside many of their compounds, so one that has been made can seem unstable, most of all where that element is among its competing phases.", "r²SCAN can give a metal moments that are too large, or that the real one lacks, and can choose the wrong order."], "caution": "Some of these results are doubtful; see the notes after them.", "values": {"log_moment_slope_with_log_volume": 1.07, "hydrostatic_bulk_modulus_GPa": 110}, "structure": {"cell": {"a": 4.184, "c": 7.763}, "sites": [["Mn", "2d", "1/3", "2/3", 0.2116], ["Fe", "1a", 0, 0, 0], ["Fe", "2d", "1/3", "2/3", 0.5384], ["Al", "2c", 0, 0, 0.3345], ["Al", "2d", "1/3", "2/3", 0.8839]], "relaxed_in": "r²SCAN", "starting_structure": "a calculated one from the Alexandria database"}, "ground_state": {"method": "r²SCAN", "program": "dft", "energy_above_hull_meV_per_atom": 49, "magnetic_order": "ferromagnetic"}, "notes_on_the_results": {"notes": ["With 2% less and more volume (steps of 0.02 in ln V), and the shape and atoms relaxed, in the same magnetic order, the pressure changes by +2.17 and −2.21 GPa, which is a bulk modulus of 110 GPa. Each 1% of volume changes a by 0.31% and c by 0.38%.", "The integral of the spin density's size, which is 1.72 μB per atom, changes by −2.41% when squeezed and by +1.86% when stretched, so d ln m/d ln V is 1.07. The net moment changes by −0.363 and +0.262 μB per formula unit.", "Its elastic constants didn't settle whether the structure is mechanically stable, and these results are for it with its symmetry kept."]}, "run_times": {"this_property": ["r²SCAN relaxation in a fixed cell, 5 runs (9 atoms, 972 k-points, spin-polarised): from 16 s (2 steps) to 27 s (5 steps) on 16 vCPUs (AMD EPYC), summing to 1.8 min."]}}